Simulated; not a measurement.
{"property": "migration barrier, by several methods", "host": "CdTe", "host_structure": "zinc-blende", "defect": "interstitial Mg", "charge": 2, "unpaired_electrons": 0, "definition": "The highest point of the lowest path that was found on which the guest can travel without end in at least one direction, counted from the defect's lowest form (a form is a relaxed local minimum), at a fixed charge and spin. As for diffusion in equilibrium, the path needn't pass through that form, though a guest that starts there has to get out of it first. The guest may take a host atom's site while that atom stays beside it (within 3.3 Å for the lowest form, unless the path has a lower one, and about 4.7 Å on the way, or 0.3 Å more in the larger cell). It leaves out the energy to form the defect, and any trapping at others. That path is r²SCAN's, for travel in all three dimensions. Only this charge was tried. It needn't be the stable one at a given Fermi level.", "in_every_method": "The structures are r²SCAN's, in fixed supercells on the host's r²SCAN lattice, and the other methods' values are at those. A method shares the doubts of those that it builds on. There is no zero-point, thermal or spin–orbit term, and the two functionals have no added dispersion term. The values are for supercells with no spin polarisation, and a state with opposite moments on two parts of the defect can be lower. A charged cell has a uniform background, and no correction, which would nearly cancel in a barrier.", "check_against_measurements": "Only the two functionals were set against measurements of anything like this defect. The search can miss a lower form or path, which no later method would mend, and a measured barrier can include trapping or be along a harder direction.", "methods": [{"method": "r²SCAN", "program": "dft", "how": "Plane-wave PAW DFT, on the host's r²SCAN lattice, with the supercell fixed and all atoms free. Forms were relaxed from many starts and joined by climbing-image elastic bands, in r²SCAN at 420 eV, in 64 sites with 2×2×2 k-points. The search then went on from its low forms and hops in 128 sites with one mean-value k-point. In all it took 50 relaxations and 25 bands in r²SCAN. r²SCAN's barrier is from single points on the deciding structures, at 520 eV with 2×2×2 k-points. Those runs were made earlier, and aren't among the times below.", "known_error": "It missed 10 loosely measured barriers of interstitials, most in nitrides, by 0.43 eV on average (at worst 1.15 too low).", "barrier_eV": 0.6}, {"method": "HSE06", "program": "dft", "how": "r²SCAN's value, plus the change from r²SCAN to HSE06 in self-consistent single points, in 64 sites at 520 eV with 2×2×2 k-points.", "known_error": "With its own structures it did about as well as r²SCAN on those.", "barrier_eV": 0.62}, {"method": "RPA+ on r²SCAN's orbitals", "program": "dft", "how": "r²SCAN's value, plus the change from r²SCAN to exact exchange with random-phase correlation and a local short-range correction, evaluated once on r²SCAN's orbitals. That is for the whole cell of 64 sites at 500 eV, without the cores' correlation, at the one k-point (½, ½, 0).", "known_error": "It wasn't checked on this sort of defect, and was no nearer than r²SCAN to other guests' measured barriers. Another k-point moved its change by up to 0.24 eV in a test with a small gap, and by 0.03 or less in four others.", "barrier_eV": 0.63, "each_run_with_its_scf": ["66.3 minutes on 32 vCPUs, with 42 GiB", "67.1 minutes on 32 vCPUs, with 42 GiB"]}, {"method": "RPA+ on HSE06's orbitals", "program": "dft", "how": "HSE06's value, plus the change from HSE06 to exact exchange with random-phase correlation and a local short-range correction, evaluated once on HSE06's orbitals. That is for the whole cell of 64 sites at 500 eV, without the cores' correlation, at the one k-point (½, ½, 0).", "known_error": "It wasn't checked on this sort of defect, and was no nearer than r²SCAN to other guests' measured barriers. Other k-points moved its change by up to 0.05 eV in five hops in Si and Ge.", "barrier_eV": 0.63, "each_run_with_its_scf": ["77.1 minutes on 60 vCPUs, with 51 GiB", "75.9 minutes on 60 vCPUs, with 51 GiB"]}, {"method": "CCSD(T) embedded in RPA+", "program": "dft", "how": "The value in RPA+ on HSE06's orbitals, plus the change when coupled cluster with singles, doubles and perturbative triples replaces it for a region around the defect, in the same cell and at the same k-point. It keeps about 8 to 11 virtual natural orbitals for each occupied one, with an MP2 correction for more. The rest of the crystal stays in RPA+.", "known_error": "It wasn't checked on this sort of defect, and was no nearer than r²SCAN to other guests' measured barriers. A larger region or more virtual orbitals moved it by up to 0.03 eV in five simple closed-shell hops.", "why_null": "It wasn't run, since a region of whole shells, with all the nearest neighbours of the atoms that change, would have over about 48 occupied orbitals, the limit that was set for these machines' memory.", "barrier_eV": null}], "structures": {"about": "r²SCAN's places in the smaller cell, in Å, of the atoms near the change, at the minimum and then at the saddle, where like atoms are paired by nearness. The saddle needn't lie beside the minimum, so the arrows needn't show a single hop, and an atom's periodic image may be nearer to the guest than the place that is shown.", "unit_cell_ang": [[6.557, 0.0, 0.0], [0.0, 6.557, 0.0], [0.0, 0.0, 6.557]], "supercell_ang": [[0.0, 0.0, 13.115], [13.115, 0.0, 0.0], [0.0, 13.115, 0.0]], "atoms": ["Mg 0.00 0.00 0.00 → -0.94 0.94 0.95", "Te 1.63 1.62 1.62 → 1.63 1.65 1.66", "Te -1.62 -1.63 1.64 → -1.65 -1.63 1.66", "Te -1.63 1.62 -1.62 → -1.65 1.65 -1.62", "Te 1.62 -1.63 -1.62 → 1.64 -1.64 -1.63", "Cd -3.42 0.00 0.01 → -3.57 -0.13 -0.12", "Cd 0.01 3.43 0.00 → 0.13 3.58 -0.12", "Cd 0.01 0.00 3.43 → 0.13 -0.13 3.58"]}, "run_times": ["r²SCAN single point, in the DFT code, 2 runs (65 atoms): 58 to 67 s each on 16 vCPUs (AMD EPYC).", "HSE06 single point, in the DFT code, 2 runs (65 atoms): 332 to 334 s each on 16 vCPUs (AMD EPYC).", "RPA+ single point on r²SCAN's orbitals, in the DFT code, 2 runs (65 atoms): 3,978 to 4,027 s each on 32 vCPUs (AMD EPYC).", "RPA+ single point on HSE06's orbitals, in the DFT code, 2 runs (65 atoms): 4,557 to 4,627 s each on 60 vCPUs (Intel Xeon)."]}